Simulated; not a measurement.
{"formula": "P2S7", "space_group": "P2_1/c", "property": "point defect", "of": {"defect": "S vacancy", "site": ["S", "4e", 0.4476, 0.0969, 0.6187]}, "method": {"name": "HSE06 supercell at one k-point, with the atoms held where r²SCAN+rVV10 left them after a search in PBEsol, and corrected for its size", "program": "VASP 6.6.1, with our DFT code for the band gap and the permittivities, and pydefect 0.10.1 for the correction", "known_error": "Seven anion vacancies' levels were 0.5 eV from measured ones on average."}, "notes": ["Only the nearest neighbours are listed, so longer bonds may be left out.", "The remaining notes are on the crystal's structure and ground state.", "The gap in r²SCAN+rVV10 is typically 20 to 30% too narrow, by our tests."], "caution": "Some of these results are doubtful; see the notes after them.", "values": {"host_band_gap_eV": 2.96, "stable_charges": null, "transition_levels": [{"charges": "0/-2", "above_valence_band_eV": null, "below_conduction_band_eV": null}]}, "structure": {"cell": {"a": 6.506, "b": 10.755, "c": 12.64, "beta": 93.64}, "sites": [["P", "4e", 0.02, 0.1824, 0.1005], ["P", "4e", 0.3432, 0.7059, 0.8197], ["S", "4e", 0.0325, 0.6461, 0.8224], ["S", "4e", 0.0766, 0.2204, 0.9414], ["S", "4e", 0.1533, 0.6571, 0.1058], ["S", "4e", 0.2336, 0.0708, 0.1548], ["S", "4e", 0.2875, 0.6205, 0.3942], ["S", "4e", 0.404, 0.7404, 0.6605], ["S", "4e", 0.4476, 0.0969, 0.6187]], "relaxed_in": "r²SCAN+rVV10", "starting_structure": "a calculated one from the Materials Project"}, "ground_state": {"method": "r²SCAN+rVV10", "program": "our DFT code", "energy_above_hull_meV_per_atom": 0, "magnetic_order": "none"}, "notes_on_the_results": {"notes": ["Charges from +2 to −2 were calculated, in a supercell of 72 atoms whose images lie 12.6 Å apart. There, at one mean-value k-point, away from Γ, VASP relaxed eleven defect structures with PBEsol, and then, with r²SCAN+rVV10, the best at each charge that the defect held. A relaxation stops, often at its first step in the second functional, once it is predicted to gain under 4 meV more in the first or 8 meV in the second, and that gain is counted. One that runs out of steps may have up to 50 meV left. The size correction (after Kumagai and Oba) uses a static permittivity of 4.6 to 6.9 by axis. Of three sites it is on the one that is lowest at a charge of 0, by 0.06 and 1.06 eV in PBEsol. Its other charges were started only there, and on another site its levels may differ. Of the seven sites that S has, only three were calculated.", "VASP then ran HSE06 on three of the defect's structures and on the perfect cell, with the atoms held. Those are the states that were stable in r²SCAN or might become so, and the hybrid hasn't tested any other charge. The valence-band top is the perfect cell's highest level, moved by r²SCAN's step from its k-point to the true top, and the gap of 3.0 eV is HSE06's by our DFT code.", "The study in r²SCAN has these doubts. At a charge of −2, but for the move of the conduction-band bottom to HSE06's, electrons are bound hardly more deeply than in the perfect crystal, if at all, and may lie on the host. So that charge isn't counted. Whether a charge more negative than 0 is stable isn't known, since that turns on an energy that this method can't give. The hybrid ran only on its structures, so a level beside a charge of −2 isn't settled here either.", "As the Fermi level rises through the gap, the defect's charge seems to go from 0 to −2. (0/−2) isn't settled, and came out 2.82 eV above the valence-band top and 0.14 eV below the conduction-band bottom. It takes more than one electron at once (negative U), and there the charge −1 lies 0.16 eV higher. No positive state was found to be stable in the gap.", "Counting from the valence-band top, the study from r²SCAN+rVV10's energies, in the same gap, has (0/−2) at 2.65 eV. Not all of that study's levels are settled.", "At a charge of 0, its nearest P (at first 1.92 Å away) moves about 0.05 Å inwards. At a charge of −2, one S atom nearby moves 1.2 Å, to lie between two empty sites, and then has 1 P at 1.98 Å.", "That near the conduction-band bottom, and at so high a charge, (0/−2) may not lie in the gap at all, given the error of the correction for the cell's size.", "HSE06 often makes so wide a gap too narrow, by a few tenths of an eV or, in the widest, by over 2 eV, so levels may lie further from one edge or both than is given, and one just inside the true gap may be missed."]}, "run_times": {"this_property": ["Our DFT code, r²SCAN single point (36 atoms, 12 k-points): 14 s on 4 vCPUs (AMD EPYC).", "Our DFT code, r²SCAN single point (36 atoms, 54 k-points): 11 s on 16 vCPUs (AMD EPYC).", "Our DFT code, r²SCAN single point with band energies, 3 runs (36 atoms, 12 k-points): from 10 s (bands at 9 k-points) to 25 s (bands at 61 k-points) on 16 vCPUs (AMD EPYC), summing to 51 s.", "Our DFT code, HSE06 single point with band energies (36 atoms, 8 k-points, bands at 2 k-points): 2.9 min on 32 vCPUs (AMD EPYC).", "Our DFT code, r²SCAN single point with band energies (36 atoms, 24 k-points, bands at 4 k-points): 12 s on 16 vCPUs (AMD EPYC).", "Our DFT code, r²SCAN DFPT Γ-point phonons, permittivity and Born charges with their ground state (36 atoms, 24 k-points, further k-points of its own for the field's response): 3.0 min on 16 vCPUs (AMD EPYC).", "pydefect, finite-size charge corrections, 11 runs: 2 to 3 s each on 4 vCPUs (AMD EPYC), summing to 29 s.", "Its runs, timed or not, include those on the perfect crystal, and the semilocal search for the defect's structures."]}}